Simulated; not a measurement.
{"formula": "GdGaO3", "space_group": "R-3c", "property": "relaxed structure and formation energy", "method": {"name": "r²SCAN", "program": "dft", "known_error": "On oxides and halides in our tests, it missed measured formation enthalpies by 0.07 eV per atom and volumes by 1% on average. Its competing phases and elements may have used one too. Put on one zero, their energies agreed within 0.13 meV per atom in nine of ten, but about one magnetic run in fifty ended in another state."}, "notes": ["A learned potential took the relaxation's first steps, and DFT finished it. No distortion of lower symmetry was looked for, except any that an order of spins or orbitals brings, so the crystal may be unstable against one.", "The hull is built from a list of measured and predicted phases of these elements, in the same method. Most of those were relaxed by a learned potential and then loosely by DFT, which in a few left the potential's cell as it was.", "The gap in r²SCAN is typically 20 to 30% too narrow, by our tests.", "r²SCAN can choose the wrong magnetic order, or give one to a crystal that really has none."], "structure": {"cell": {"a": 5.455, "c": 12.976}, "sites": [["Gd", "6a", 0, 0, 0.25], ["Ga", "6b", 0, 0, 0], ["O", "18e", 0.4154, 0, 0.25]], "relaxed_in": "r²SCAN", "before_relaxation": {"source": "a calculated one from the Alexandria database", "space_group": "R-3c", "cell": {"a": 5.523, "c": 13.122}, "sites": [["Gd", "6a", 0, 0, 0.25], ["Ga", "6b", 0, 0, 0], ["O", "18e", 0.4113, 0, 0.25]]}}, "values": {"formation_energy_eV_per_atom": -2.9, "energy_above_hull_meV_per_atom": 63, "cohesive_energy_eV_per_atom": 5.98, "band_gap_eV": 4.54, "gap_is_direct": false, "least_direct_gap_eV": 4.58, "density_g_per_cm3": 8.19, "volume_Å3_per_atom": 11.15, "magnetic_order": "antiferromagnetic", "kind_of_order_is_decided_in_this_method": true, "net_moment_μB_per_formula_unit": 0.0, "dimensions_of_bonding": 3, "is_polar": false, "nearest_neighbours_Å": {"Ga–O": 1.97, "Gd–O": 2.27}, "neighbours": {"Gd": "9 O (3 at 2.27 and 6 at 2.71 Å) [3 more O at 3.19 Å]", "Ga": "6 O at 1.97 Å [GaO₆ octahedron]", "O": "2 Ga at 1.97 Å (153° apart) and 3 Gd (1 at 2.27 and 2 at 2.71 Å)"}, "shortest_distances_of_other_pairs_Å": {"Gd–Ga": 3.24, "Gd–Gd": 3.82, "Ga–Ga": 3.82}, "lowest_mixture_of_other_formulas": [{"formula": "Gd3Ga5O12", "space_group": "Ia-3d", "share_of_atoms": 0.667, "formation_energy_eV_per_atom": -2.769, "structure_is_from": "the Materials Project"}, {"formula": "Gd3GaO6", "space_group": "Cmc2_1", "share_of_atoms": 0.333, "formation_energy_eV_per_atom": -3.349, "structure_is_from": "the Materials Project"}], "energy_above_that_mixture_meV_per_atom": 63}, "notes_on_the_results": {"notes": ["Through its 9 O, Gd shares faces with 2 Ga, edges with 6 Gd and 6 Ga, and corners with 6 Gd. Through its 6 O, Ga shares faces with 2 Gd, edges with 6 Gd, and corners with 6 Ga (Ga–O–Ga 153°).", "The formation energy is relative to ferromagnetic hcp Gd, α-Ga and O₂ molecules.", "Another structure of this formula, one from the Materials Project in space group Pnma, lies 38 meV per atom below the crystal. That structure has a formation energy of −2.938 eV per atom and 11.2 Å³ per atom, and is listed with 20 atoms in its primitive cell. On its own mesh of k-points, that structure's gap is 4.7 eV in r²SCAN (a full calculation may find another magnetic order, and a gap that differs by about 1 eV). The Materials Project or the COD lists a sample in that space group.", "The band gap is indirect, from the zone-boundary point k = (0, 0.5, 1) to the zone-boundary point k = (0, 0, 1.5). The least direct gap lies at the zone-boundary point k = (0, 0.5, 1). Here k is in the reciprocal axes of the conventional cell."]}, "run_times": {"relaxation_and_ground_state": ["The learned potential PET-OMat, first guess at the structure, which DFT may not use (10 atoms): 8 s on 4 vCPUs (AMD EPYC).", "r²SCAN single point, 10 runs (spin-polarised): from 9 s (10 atoms, 108 k-points) to 30 s (10 atoms, 7×7×7 k-mesh) on 4 vCPUs (AMD EPYC), summing to 2.4 min.", "r²SCAN single point (20 atoms, 64 k-points, spin-polarised, light settings): 10 s on 16 vCPUs (AMD EPYC).", "r²SCAN relaxation (10 atoms, 108 k-points, spin-polarised, 5 steps): 16 s on 4 vCPUs (AMD EPYC).", "r²SCAN single point with band energies (10 atoms, 7×7×7 k-mesh, bands at 67 k-points, spin-polarised): 12 s on 16 vCPUs (AMD EPYC).", "r²SCAN single point with band energies (10 atoms, 7×7×7 k-mesh, bands at 8 k-points, spin-polarised): 26 s on 4 vCPUs (AMD EPYC).", "Together these used 19 vCPU-minutes."]}}